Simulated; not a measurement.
{"formula": "Cs2CrI2Cl2", "space_group": "Cmce", "property": "relaxed structure and formation energy", "method": {"name": "r²SCAN+U+rVV10 (U = 1 eV on Cr)", "program": "dft", "known_error": "On oxides and halides with a U in our tests, it missed measured formation enthalpies by 0.03 eV per atom and volumes by 2% on average. Its competing phases and elements may have used any of our builds. Put on one zero, their energies agreed within 0.13 meV per atom in nine of ten, but about one magnetic run in fifty ended in another state."}, "notes": ["A learned potential took the relaxation's first steps, and DFT finished it. No distortion of lower symmetry was looked for, except any that an order of spins or orbitals brings, so the crystal may be unstable against one.", "The values with spin–orbit coupling rest on a further run, with no atom moved and the spins started along c. All the others leave it out.", "The hull is built from a list of measured and predicted phases of these elements, in the same method. Most of those were relaxed by a learned potential and then loosely by DFT, which in a few left the potential's cell as it was.", "The energies of the metals with a U, and of O₂, F₂ and Cl₂, each have a shift that is fitted to measured formation enthalpies.", "The formation energy is relative to bcc Cs, Cr's fitted energy, solid I₂ and Cl₂'s fitted energy.", "Our list of phases has no other structure of this formula, so none was compared.", "In our tests on five chlorides and bromides, the gap in r²SCAN with a U was up to 1.5 eV too narrow.", "r²SCAN+U+rVV10 can choose the wrong magnetic order, or give one to a crystal that really has none."], "caution": "Some of these results are doubtful; see the notes after them.", "values": {"formation_energy_eV_per_atom": -1.637, "energy_above_hull_meV_per_atom": 0, "band_gap_eV": 1.81, "gap_is_direct": true, "least_direct_gap_eV": 1.81, "density_g_per_cm3": 4.13, "volume_Å3_per_atom": 36.89, "magnetic_order": "ferromagnetic", "kind_of_order_is_decided_in_this_method": false, "net_moment_μB_per_formula_unit": 4.0, "formation_energy_with_spin_orbit_eV_per_atom": -1.629, "band_gap_with_spin_orbit_eV": 1.81, "dimensions_of_bonding": 3, "is_polar": false, "nearest_neighbours_Å": {"Cr–Cl": 2.39, "Cr–I": 2.8, "Cs–Cl": 3.54}, "neighbours": {"Cs": "4 Cl at 3.54 Å and 5 I at 3.84 Å", "Cr": "4 Cl (2 at 2.39 and 2 at 2.99 Å, the nearest two 180° apart) and 2 I at 2.80 Å [CrCl₄I₂ octahedron, uneven bonds]", "I": "1 Cr at 2.80 Å and 5 Cs at 3.84 Å", "Cl": "2 Cr at 2.39 and 2.99 Å (180° apart) and 4 Cs at 3.54 Å"}, "lowest_mixture_of_other_formulas": [{"formula": "CsCrCl3", "space_group": "C2/c", "share_of_atoms": 0.476, "formation_energy_eV_per_atom": -1.8, "structure_is_from": "the Materials Project"}, {"formula": "CsI", "space_group": "Pm-3m", "share_of_atoms": 0.286, "formation_energy_eV_per_atom": -1.802, "structure_is_from": "the Materials Project"}, {"formula": "CsCrI3", "space_group": "Pbcn", "share_of_atoms": 0.238, "formation_energy_eV_per_atom": -1.079, "structure_is_from": "the Materials Project"}], "energy_above_that_mixture_meV_per_atom": -8}, "structure": {"cell": {"a": 17.841, "b": 7.609, "c": 7.609}, "sites": [["Cs", "8d", 0.3722, 0, 0], ["Cr", "4a", 0, 0, 0], ["I", "8d", 0.1572, 0, 0], ["Cl", "8f", 0, 0.2225, 0.2225]], "relaxed_in": "r²SCAN+U+rVV10 (U = 1 eV on Cr)", "before_relaxation": {"source": "a calculated one, made by putting other elements into a structure from the Materials Project or the Crystallography Open Database and relaxing it with the learned potential PET-OMat", "space_group": "Cmce", "cell": {"a": 18.449, "b": 7.87, "c": 7.871}, "sites": [["Cs", "8d", 0.374, 0, 0], ["Cr", "4a", 0, 0, 0], ["I", "8d", 0.1513, 0, 0], ["Cl", "8f", 0, 0.2125, 0.2131]]}}, "notes_on_the_results": {"notes": ["Through its 2 I and 4 Cl, Cr shares corners with 4 Cr (Cr–Cl–Cr 180°). That count leaves out Cs.", "The magnetic order is undecided, since the lowest states are too close to rank with confidence.", "The gap depends on the order: in r²SCAN+U+rVV10 and on the same k-points, another state, with opposed spins and no net moment, has a gap that is 0.06 eV wider.", "Occupations of the d shells' natural orbitals, out of 1 for each spin, with U = 1 eV on Cr: Cr, majority 0.99 × 3, 0.96, 0.35 and minority 0.17, 0.06, 0.05, 0.04, 0.03.", "The electrons with a U may settle in several states, and this is the lowest that a search found in this cell.", "The band gap is direct, at a point near k = (1, 0.38, 0). Both edges of the gap belong to the majority spin. Here k is in the reciprocal axes of the conventional cell."]}, "run_times": {"relaxation_and_ground_state": ["The learned potential PET-OMat, first guess at the structure, which DFT may not use (14 atoms): 11 s on 4 vCPUs (Intel Xeon).", "r²SCAN+U+rVV10 single point, 8 runs (14 atoms, spin-polarised): from 26 s (16 k-points, light settings) to 52 s (3×3×3 k-mesh) on 4 vCPUs (Intel Xeon), summing to 5.2 min.", "r²SCAN+U+rVV10 single point, 8 runs (spin-polarised, light settings): from 12 s (14 atoms, 3×3×3 k-mesh) to 2.0 min (56 atoms, 16 k-points) on 16 vCPUs (Intel Xeon), summing to 4.3 min.", "r²SCAN+U+rVV10 search for the lowest filling of the orbitals, 2 runs (14 atoms, 6 k-points, spin-polarised, light settings): 52 to 56 s each on 4 vCPUs (Intel Xeon).", "r²SCAN+U+rVV10 relaxation, 4 runs (spin-polarised): from 20 s (14 atoms, 3×3×3 k-mesh, 6 steps) to 40 s (28 atoms, 48 k-points, 2 steps) on 16 vCPUs (Intel Xeon), summing to 2.1 min.", "r²SCAN+U+rVV10 single point with band energies, 4 runs (14 atoms, spin-polarised): from 21 s (16 k-points, bands at 19 k-points) to 62 s (96 k-points, bands at 48 k-points) on 16 vCPUs (Intel Xeon), summing to 2.6 min.", "r²SCAN+U+rVV10+SOC single point with band energies (14 atoms, 16 k-points, bands at 19 k-points): 87 s on 16 vCPUs (Intel Xeon).", "Together these used 3.3 vCPU-hours."]}}